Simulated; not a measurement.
{"material": "amorphous SiO₂/largely crystalline HfO₂ with an oxide layer of 50% Ga and 50% Gd", "family": "dipole layers between amorphous silica and largely crystalline hafnia", "design": {"dopant": "Ga", "codopant": "Gd", "share": 50}, "added_cations_1e14_per_cm2": {"Ga": 3.63, "Gd": 3.63}, "method": "Learned potentials made this structure. NEP89 quenched the two films, and PET-MAD relaxed them, and then, with every mass set to 25 u, melted the middle of the stack at 5000 K, held it at 3200 K for 4.5 ps, cooled it to 1400 K in 9 ps and then to 100 K, and relaxed it. r²SCAN in VASP at 420 eV (PAW, Γ point, dipole correction) then relaxed it for up to 12 steps, towards 0.12 eV/Å. Atoms tagged 0 stayed where the potentials put them, and those tagged 2 moved as one body. A threshold shift is the vacuum step of a blank, which is the same stack with a layer of HfO₂, less this stack's. The learned potential is poor for open 4f shells, so it melted Y in place of Gd, and only the DFT relaxation tells the two apart. There Gd is trivalent, with its 4f electrons held in the core, so their levels are left out of the gap. Our DFT code has no PAW file of Eu, Gd or Yb with 4f in the core, so VASP calculated these cells. The undoped ones are our DFT code's.", "check_against_measurements": "This method missed its check: for six elements, differences between mean shifts were 0.32 V off, where 0.25 was allowed and predicting no change gives 0.44. That supports a large change's direction, and not its size. The other quantities are unchecked. No measured shift was compared for Ga. Measured with Gd alone, in other stacks: about −0.35 V from a cap of unknown dose, though +0.11 V without the gate's silicon overlayer (Caraveo-Frescas et al., Applied Physics Letters, 2012).", "limits": "There is no silicon channel, gate metal or fixed charge, and the layer was put at the interface by hand. The potentials have no explicit long-range electrostatics. PET-MAD's energies favour large dipoles more than r²SCAN's do, so it probably exaggerates differences between layers. The slab's free faces can set its gap. The melt's height is fixed by an assumed volume for each oxide, which the added thickness mostly repeats.", "note": "This is one small glass. Its step scatters from glass to glass by 0.6 to 1.2 V, depending on the layer, so only the mean of many is a prediction. A state's shares are of its weight inside VASP's PAW spheres, and another division would give other shares.", "zero_of_the_shifts": "The blank only adds HfO₂ to HfO₂, which should shift nothing, yet its vacuum step lies 0.26 ± 0.05 V from that of the stack with no layer, for an unknown cause. So the zero of these shifts is unsure by about that much, and those from the blank were mostly more negative than the measured ones. This layer's mean shift is negative from the blank and positive from the stack with no layer, so the calculation doesn't show which way it moves a threshold.", "threshold_shift_of_all_cells_V": {"mean": -0.247, "standard_error": 0.072, "cells": 127, "mean_from_the_stack_with_no_layer": 0.017}, "r2SCAN": {"vacuum_step_hafnia_less_silica_eV": -1.114, "slab_gap_eV": 4.105, "highest_filled_state_shares": {"O": 0.93, "Si": 0.0, "Hf": 0.04, "Gd": 0.02, "Ga": 0.01}, "lowest_empty_state_shares": {"O": 0.14, "Si": 0.0, "Hf": 0.85, "Gd": 0.0, "Ga": 0.0}, "threshold_shift_V": -0.813, "largest_force_left_eV_per_angstrom": 0.203, "dopants": {"Ga": {"effective_coordination_number": 3.86, "oxygen_bond_angstrom": 1.875, "share_of_its_oxygens_on_Si": 0.4, "share_of_its_oxygens_on_Hf": 0.53}, "Gd": {"effective_coordination_number": 4.9, "oxygen_bond_angstrom": 2.277, "share_of_its_oxygens_on_Si": 0.38, "share_of_its_oxygens_on_Hf": 0.62}}, "Si_O_Si_bridges": 43, "oxygens_on_one_Si": 11, "O_O_bonds": 0}, "structure_from_the_learned_potentials": {"cell_angstrom": [10.5, 10.5, 29.0], "elements": "O O O O Si O O Si Si Si O O Si O O O O Si Si O O O O O Si Si O Si O O O O O Si Si Si O Si Si Si Si O O O O O O Si O O O O O O O O O O Si Si Si O O Si O O Si O O O Si O O O O O Hf O O Hf O O O O Hf O O O O O O O Hf O Hf O Hf O O Hf O O Hf Hf Hf Hf O Hf Hf O O Hf O O Hf O O O O O O Hf Hf O Hf O O O O O Hf Hf Hf O O Hf O Hf O O Hf O O O Gd O Gd O O Gd Ga Ga O O O Gd Ga O Ga O O O O O", "tags": "10110100000110001001000101100101011111111000110110010101111011101001000121111222212212211111221112221112111221121212212121112112121222221221122211111111111111111111", "positions_angstrom": [[2.33, 6.35, 10.555], [8.428, 9.501, 7.424], [0.097, 4.919, 10.163], [8.764, 7.273, 11.829], [6.46, 1.243, 5.948], [9.405, 1.135, 16.321], [7.334, 5.438, 5.665], [0.918, 10.482, 6.462], [5.293, 10.36, 8.193], [8.407, 6.592, 6.123], [3.147, 2.494, 6.031], [7.904, 8.991, 15.084], [7.431, 8.031, 11.326], [2.041, 4.934, 6.001], [6.105, 4.55, 7.915], [6.341, 0.931, 7.54], [5.27, 0.102, 9.793], [0.314, 2.493, 8.275], [7.405, 8.448, 8.12], [1.849, 9.69, 10.271], [0.814, 1.424, 7.185], [8.409, 8.034, 5.293], [5.873, 8.886, 7.731], [4.863, 5.251, 10.067], [0.693, 5.272, 6.869], [7.435, 9.963, 13.812], [5.396, 1.615, 11.924], [3.574, 0.929, 6.076], [9.287, 2.164, 8.668], [5.167, 2.662, 9.638], [3.861, 0.274, 7.552], [2.532, 0.118, 12.632], [2.281, 0.068, 5.564], [0.549, 9.323, 9.299], [2.392, 6.479, 12.32], [10.138, 7.539, 12.641], [6.122, 4.452, 12.215], [0.943, 6.307, 9.721], [9.128, 1.363, 10.068], [9.8, 1.158, 14.739], [1.812, 9.354, 11.895], [7.872, 6.982, 7.615], [10.147, 10.115, 5.514], [5.003, 0.852, 5.278], [7.321, 9.338, 12.304], [0.151, 7.791, 9.697], [0.218, 3.897, 7.534], [5.967, 1.447, 10.434], [0.261, 9.025, 12.25], [9.927, 5.966, 6.098], [1.153, 6.205, 8.097], [6.159, 7.05, 11.505], [7.592, 0.254, 5.288], [2.716, 8.131, 12.487], [3.555, 4.084, 8.042], [7.55, 1.271, 10.366], [3.936, 5.876, 12.412], [8.48, 0.71, 13.815], [0.475, 3.488, 10.838], [6.264, 4.364, 6.283], [5.291, 5.675, 11.582], [9.914, 10.439, 9.805], [1.565, 3.501, 12.019], [4.898, 4.13, 8.955], [9.771, 2.408, 11.167], [6.743, 2.852, 5.833], [3.355, 4.049, 6.416], [1.268, 2.597, 9.616], [0.94, 9.397, 7.666], [4.732, 4.597, 5.728], [8.635, 9.6, 5.815], [7.514, 8.483, 9.751], [4.477, 9.528, 21.907], [8.699, 9.51, 18.235], [6.26, 2.829, 14.82], [5.296, 5.912, 18.016], [1.602, 6.512, 15.898], [7.246, 0.782, 23.666], [1.948, 9.526, 21.7], [0.706, 2.528, 23.289], [7.245, 7.784, 23.678], [3.626, 3.96, 16.162], [7.245, 4.277, 23.672], [4.802, 4.282, 23.715], [4.389, 0.784, 18.207], [4.802, 7.776, 23.718], [4.481, 2.53, 21.902], [8.288, 7.738, 20.121], [8.353, 0.842, 20.067], [8.167, 4.331, 20.058], [2.725, 4.349, 19.794], [3.133, 0.732, 20.092], [5.951, 2.529, 23.295], [9.724, 9.528, 21.909], [4.148, 4.212, 18.12], [0.101, 2.816, 18.606], [6.869, 2.64, 19.595], [4.804, 0.781, 23.718], [7.197, 6.037, 21.717], [5.949, 9.528, 23.298], [8.093, 6.152, 17.956], [0.632, 8.019, 19.62], [9.424, 1.052, 18.261], [0.7, 6.029, 23.291], [1.709, 2.317, 19.594], [1.984, 9.494, 19.635], [0.7, 0.469, 19.202], [3.362, 7.779, 22.186], [5.945, 6.03, 23.298], [0.069, 5.728, 18.784], [8.078, 2.571, 18.042], [8.61, 7.78, 22.2], [2.042, 8.425, 15.309], [7.195, 9.53, 21.713], [6.834, 5.942, 19.553], [4.48, 6.031, 21.898], [10.058, 4.282, 23.72], [4.796, 8.181, 16.033], [1.999, 7.782, 23.664], [5.826, 0.797, 19.69], [9.726, 6.032, 21.905], [1.774, 6.214, 19.58], [7.097, 9.586, 19.546], [5.988, 9.8, 17.702], [3.366, 4.28, 22.183], [0.589, 4.813, 16.091], [5.592, 4.217, 19.773], [1.952, 2.531, 21.7], [5.87, 7.898, 19.477], [1.999, 4.276, 23.658], [4.458, 7.772, 17.999], [3.367, 0.779, 22.184], [8.613, 4.281, 22.198], [10.059, 0.78, 23.718], [9.728, 2.532, 21.906], [0.704, 9.526, 23.29], [0.073, 7.744, 16.762], [8.616, 0.78, 22.195], [1.999, 0.777, 23.654], [3.187, 7.721, 20.011], [9.494, 7.568, 18.454], [1.949, 6.035, 21.705], [10.056, 7.777, 23.722], [7.201, 2.535, 21.711], [1.796, 3.7, 14.417], [5.873, 10.178, 14.338], [9.436, 4.322, 17.546], [10.033, 7.468, 14.238], [3.679, 2.739, 13.533], [3.101, 1.936, 11.641], [5.551, 3.066, 13.208], [6.324, 9.227, 15.98], [0.433, 10.486, 14.671], [2.735, 6.404, 17.701], [5.433, 2.62, 17.757], [3.579, 9.736, 14.636], [4.796, 2.537, 15.794], [4.079, 0.844, 16.116], [0.147, 8.844, 15.254], [3.256, 9.519, 18.086], [0.007, 2.519, 14.323], [0.688, 6.409, 12.211], [2.175, 5.884, 14.051], [2.993, 2.343, 18.167]]}, "structure_after_r2SCAN": {"cell_angstrom": [10.5, 10.5, 29.0], "elements": "O O O O Si O O Si Si Si O O Si O O O O Si Si O O O O O Si Si O Si O O O O O Si Si Si O Si Si Si Si O O O O O O Si O O O O O O O O O O Si Si Si O O Si O O Si O O O Si O O O O O Hf O O Hf O O O O Hf O O O O O O O Hf O Hf O Hf O O Hf O O Hf Hf Hf Hf O Hf Hf O O Hf O O Hf O O O O O O Hf Hf O Hf O O O O O Hf Hf Hf O O Hf O Hf O O Hf O O O Gd O Gd O O Gd Ga Ga O O O Gd Ga O Ga O O O O O", "tags": "10110100000110001001000101100101011111111000110110010101111011101001000121111222212212211111221112221112111221121212212121112112121222221221122211111111111111111111", "positions_angstrom": [[2.219, 6.417, 10.538], [8.428, 9.501, 7.424], [-0.012, 4.931, 10.109], [8.507, 7.383, 11.879], [6.46, 1.243, 5.948], [8.857, 1.421, 16.081], [7.334, 5.438, 5.665], [0.918, 10.482, 6.462], [5.293, 10.36, 8.193], [8.407, 6.592, 6.123], [3.147, 2.494, 6.031], [7.596, 9.318, 14.952], [7.201, 8.129, 11.298], [2.041, 4.934, 6.001], [6.105, 4.55, 7.915], [6.341, 0.931, 7.54], [5.24, 0.114, 9.795], [0.314, 2.493, 8.275], [7.405, 8.448, 8.12], [1.749, 9.671, 10.218], [0.814, 1.424, 7.185], [8.409, 8.034, 5.293], [5.873, 8.886, 7.731], [4.757, 5.237, 10.077], [0.693, 5.272, 6.869], [7.026, 10.219, 13.655], [5.358, 1.691, 11.928], [3.574, 0.929, 6.076], [9.287, 2.164, 8.668], [5.15, 2.669, 9.631], [3.861, 0.274, 7.552], [2.272, 0.258, 12.543], [2.281, 0.068, 5.564], [0.459, 9.311, 9.252], [2.211, 6.574, 12.28], [9.945, 7.629, 12.539], [6.009, 4.594, 12.254], [0.833, 6.331, 9.703], [9.079, 1.353, 10.048], [9.29, 1.452, 14.508], [1.624, 9.444, 11.835], [7.872, 6.982, 7.615], [10.147, 10.115, 5.514], [5.003, 0.852, 5.278], [7.009, 9.471, 12.207], [0.006, 7.788, 9.624], [0.218, 3.897, 7.534], [5.93, 1.456, 10.44], [0.065, 9.108, 12.16], [9.927, 5.966, 6.098], [1.153, 6.205, 8.097], [5.922, 7.16, 11.434], [7.592, 0.254, 5.288], [2.509, 8.235, 12.478], [3.555, 4.084, 8.042], [7.507, 1.284, 10.346], [3.748, 5.94, 12.414], [7.961, 1.05, 13.57], [0.375, 3.522, 10.814], [6.264, 4.364, 6.283], [5.116, 5.753, 11.584], [9.833, 10.425, 9.76], [1.453, 3.616, 12.0], [4.898, 4.13, 8.955], [9.725, 2.394, 11.151], [6.743, 2.852, 5.833], [3.355, 4.049, 6.416], [1.241, 2.624, 9.634], [0.94, 9.397, 7.666], [4.732, 4.597, 5.728], [8.635, 9.6, 5.815], [7.459, 8.526, 9.738], [3.622, 9.818, 21.641], [7.979, 9.769, 18.007], [5.964, 3.022, 14.915], [4.542, 6.152, 17.802], [0.859, 6.789, 15.598], [6.39, 1.072, 23.4], [1.093, 9.816, 21.435], [-0.15, 2.818, 23.023], [6.39, 8.074, 23.412], [3.106, 4.193, 15.97], [6.39, 4.567, 23.407], [3.947, 4.572, 23.449], [3.682, 1.079, 18.011], [3.947, 8.066, 23.452], [3.626, 2.82, 21.636], [7.462, 8.02, 19.87], [7.572, 1.131, 19.807], [7.36, 4.622, 19.801], [1.947, 4.616, 19.577], [2.321, 1.012, 19.844], [5.095, 2.819, 23.029], [8.869, 9.818, 21.644], [3.422, 4.452, 17.954], [-0.678, 3.087, 18.399], [6.106, 2.905, 19.334], [3.948, 1.071, 23.452], [6.342, 6.327, 21.452], [5.094, 9.818, 23.033], [7.328, 6.437, 17.721], [-0.121, 8.294, 19.384], [8.676, 1.319, 18.009], [-0.155, 6.319, 23.025], [0.942, 2.59, 19.329], [1.24, 9.769, 19.366], [-0.029, 0.727, 18.857], [2.507, 8.069, 21.92], [5.09, 6.32, 23.033], [-0.714, 5.994, 18.557], [7.342, 2.821, 17.791], [7.754, 8.07, 21.934], [1.496, 8.73, 15.352], [6.34, 9.82, 21.448], [6.062, 6.224, 19.291], [3.624, 6.321, 21.633], [9.203, 4.572, 23.454], [4.425, 8.493, 15.965], [1.144, 8.072, 23.399], [5.018, 1.077, 19.564], [8.87, 6.322, 21.64], [0.99, 6.483, 19.324], [6.334, 9.91, 19.29], [5.499, 10.458, 17.45], [2.51, 4.57, 21.917], [0.04, 5.015, 15.882], [4.818, 4.492, 19.558], [1.097, 2.821, 21.435], [5.094, 8.254, 19.089], [1.144, 4.566, 23.392], [3.649, 7.954, 17.742], [2.512, 1.069, 21.918], [7.758, 4.571, 21.932], [9.204, 1.07, 23.452], [8.873, 2.822, 21.64], [-0.151, 9.816, 23.024], [-0.663, 8.022, 16.604], [7.761, 1.07, 21.929], [1.144, 1.067, 23.388], [2.396, 7.991, 19.765], [8.732, 7.826, 18.267], [1.094, 6.325, 21.439], [9.201, 8.067, 23.456], [6.346, 2.825, 21.446], [1.435, 3.87, 14.35], [5.484, 10.383, 14.21], [8.699, 4.585, 17.227], [9.888, 7.55, 14.157], [3.561, 2.848, 13.517], [3.027, 2.059, 11.594], [5.502, 3.147, 13.199], [5.962, 9.581, 15.911], [-0.159, 10.709, 14.39], [1.97, 6.633, 17.479], [4.726, 2.878, 17.632], [3.128, 9.912, 14.604], [4.289, 2.788, 15.569], [3.454, 1.145, 15.926], [-0.515, 9.162, 15.169], [2.62, 9.794, 17.878], [-0.44, 2.787, 14.14], [0.478, 6.517, 12.044], [1.839, 6.09, 13.962], [2.251, 2.626, 17.922]]}, "run_times": ["melt and quench of 2 cells with the learned potential PET-MAD, 64 runs (164 atoms): 2,057 to 6,006 s each on 4 vCPUs (AMD EPYC, Intel Xeon).", "r²SCAN relaxation in VASP, 128 runs (164 atoms): 803 to 10,857 s each on 16 vCPUs (AMD EPYC, Intel Xeon).", "HSE06 single point in VASP, 4 runs (164 atoms): 1,574 to 2,315 s each on 16 vCPUs (AMD EPYC, Intel Xeon)."]}